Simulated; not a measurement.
{"pair": "Ga–Sb", "atomic_numbers": [31, 51], "series": ["Short-range repulsion between Ga and another atom", "Short-range repulsion between Sb and another atom"], "about": "The energy of two neutral atoms as they're pushed together, over that of the separate atoms in the same method. It sets how an ion scatters and slows in plasma etching, sputtering and implantation. Each value is that of the lowest electronic state found with the nuclei at rest. A real collision can be too fast to stay in that state, and can eject electrons, and in a solid the neighbours change the last few eV.", "method": "All-electron calculations in PySCF, spin-unrestricted, with scalar relativity (spin-free X2C), Gaussian nuclei, density fitting and no spin–orbit coupling. The basis is Dyall's uncontracted all-electron triple-zeta one, to which we added even-tempered diffuse functions, and d and f functions in its gaps. It has no counterpoise correction. Of the functionals, r²SCAN is the main one, and only ωB97M-V has a term for dispersion.", "search": "At each distance r²SCAN searched the spins and the numbers of filled σ, π, δ and φ orbitals, in the like double-zeta basis, with real orbitals and the symmetry C2v. It moved one electron at a time, tried the neighbouring distances' configurations and orbitals, and tried opposite spins on the two atoms. The other methods ranked up to twelve of its configurations within 2 eV of its lowest, in that basis. Its own lowest few and each of theirs were then run in the triple-zeta basis, where each method gives its lowest. They all start from r²SCAN's orbitals, so they can miss a state that it puts higher or lacks, as where Hartree–Fock would part the two spins further, or slide into another of the same symmetry. No solution's stability was tested, so one may be a saddle point, and too high. For each free atom, up to eight within 2 eV were run in every method. A d-block atom was also run from every high-spin filling of its s and d orbitals, and of their hybrids. Under about 100 eV, Hartree–Fock then made a like search of its own for the pair, and gives the lower of its two results. MP2 and CCSD(T) weren't run on that search's states.", "correlated_methods": "CCSD(T) is unrestricted MP2 in the triple-zeta basis, plus the difference between CCSD(T) and MP2 in the double-zeta one, without its highest empty orbitals. For the pair it's the lowest over the configurations that are lowest in r²SCAN, ωB97M-V or MP2. A run with an amplitude over 0.6 has broken down, and isn't counted, for the pair or for an atom. CCSD(T) also needs the same Hartree–Fock determinant in both bases. So under 100 eV it isn't given where a jump in the difference between their MP2 correlation energies suggests otherwise, as at about 0.2% of points. MP2 and CCSD(T) correlate the outer 28 of the 82 electrons, and are given only at distances where a gap still lies between those and the rest. In MP2 tests of four heavy pairs that freeze shallow shells, that raised the repulsion by up to 4% at 20 to 110 eV, and by up to 16% at a few eV.", "formulas": "ZBL, Kr–C and Molière aren't calculations of this pair. They're the general screened Coulomb formulas that simulators of sputtering and implantation use, with the last two on Firsov's screening length, as in SDTrimSP's manual (Mutzke et al., report IPP 2019-02).", "numerical_checks": "A sample of 89 pairs was searched again, about twice as widely. Atoms with open d shells are the hardest to search, and there is one such atom in 39 of those pairs, and two in 14. Of the sample's 1845 distances, the second search was over 0.05 eV lower at 5 (at worst by 0.08 eV, for Mg–La at 2.2 Å, or 4% of its energy of 2.11 eV), and the first at 4 (at worst by 0.12 eV, for Br–Zr at 2 Å, or 7.1% of its energy of -1.67 eV). At 24 test geometries of 12 pairs, a much finer grid, exact integrals on the same density, and dropping fewer nearly dependent functions each moved r²SCAN's repulsion by at most 0.004 eV, and at most 0.7%.", "lab_check": "This sort of pair hasn't been checked against measurements, which we have only for pairs of noble gases. Pairs of noble gases missed our check against 26 curves of 14 pairs, which were fitted to the scattering of fast beams between 1954 and 1974, and mostly come from one review (Leonas, Sov. Phys. Usp. 15, 266 (1973)). At the middles of those curves, from 0.4 to 78 eV, r²SCAN's closest approach is off by a mean 5.4% (the mark was 5%, the signed mean is +3.7% and the worst 13%), CCSD(T)'s by 5.4% and the ZBL formula's by 9.7%. In its changes between pairs, of a mean 0.61 Å, r²SCAN is off by 21% (the mark was a third), with the right sign in 219 of the 222 over 0.1 Å.", "free_atoms_in_r²SCAN": {"Ga": {"spin": 1, "highest_filled_level_eV": -3.18}, "Sb": {"spin": 3, "highest_filled_level_eV": -5.83}}, "energies_eV": [{"distance_Å": 0.3, "r²SCAN": 9606.7, "LDA": 9581.5, "PBE0": 9601.2, "ωB97M-V": 9606.6, "Hartree–Fock": 9621.0, "ZBL": 9845.7, "Kr–C": 9430.2, "Molière": 9965.4}, {"distance_Å": 0.35, "r²SCAN": 6460.4, "LDA": 6439.9, "PBE0": 6456.2, "ωB97M-V": 6461.0, "Hartree–Fock": 6471.6, "ZBL": 6607.5, "Kr–C": 6327.1, "Molière": 6988.6}, {"distance_Å": 0.4, "r²SCAN": 4554.4, "LDA": 4537.7, "PBE0": 4552.0, "ωB97M-V": 4555.8, "Hartree–Fock": 4566.9, "ZBL": 4588.9, "Kr–C": 4382.4, "Molière": 5055.4}, {"distance_Å": 0.45, "r²SCAN": 3231.3, "LDA": 3218.3, "PBE0": 3228.7, "ωB97M-V": 3232.1, "Hartree–Fock": 3238.2, "ZBL": 3275.6, "Kr–C": 3114.4, "Molière": 3738.7}, {"distance_Å": 0.5, "r²SCAN": 2302.4, "LDA": 2292.1, "PBE0": 2300.6, "ωB97M-V": 2303.5, "Hartree–Fock": 2307.7, "ZBL": 2391.0, "Kr–C": 2260.9, "Molière": 2810.4}, {"distance_Å": 0.6, "r²SCAN": 1263.1, "LDA": 1255.4, "PBE0": 1262.3, "ωB97M-V": 1264.2, "Hartree–Fock": 1268.4, "ZBL": 1342.2, "Kr–C": 1254.1, "Molière": 1643.5}, {"distance_Å": 0.7, "r²SCAN": 750.7, "LDA": 744.9, "PBE0": 750.6, "ωB97M-V": 752.3, "Hartree–Fock": 757.0, "ZBL": 794.1, "Kr–C": 733.3, "Molière": 992.1}, {"distance_Å": 0.8, "r²SCAN": 459.8, "LDA": 454.6, "PBE0": 459.9, "ωB97M-V": 461.2, "Hartree–Fock": 467.1, "MP2": 461.3, "CCSD(T)": 462.5, "ZBL": 488.5, "Kr–C": 445.8, "Molière": 612.1}, {"distance_Å": 0.9, "r²SCAN": 280.0, "LDA": 275.9, "PBE0": 280.3, "ωB97M-V": 281.2, "Hartree–Fock": 285.8, "MP2": 280.3, "CCSD(T)": 281.6, "ZBL": 309.8, "Kr–C": 278.9, "Molière": 383.8}, {"distance_Å": 1.0, "r²SCAN": 170.9, "LDA": 167.7, "PBE0": 171.3, "ωB97M-V": 171.9, "Hartree–Fock": 175.4, "MP2": 170.7, "CCSD(T)": 171.7, "ZBL": 201.5, "Kr–C": 178.3, "Molière": 243.7}, {"distance_Å": 1.1, "r²SCAN": 105.9, "LDA": 103.3, "PBE0": 106.3, "ωB97M-V": 106.8, "Hartree–Fock": 109.6, "MP2": 105.5, "CCSD(T)": 106.3, "ZBL": 133.9, "Kr–C": 115.9, "Molière": 156.3}, {"distance_Å": 1.2, "r²SCAN": 66.83, "LDA": 64.62, "PBE0": 67.23, "ωB97M-V": 67.56, "Hartree–Fock": 70.21, "MP2": 66.35, "CCSD(T)": 67.09, "ZBL": 90.73, "Kr–C": 76.23, "Molière": 101.1}, {"distance_Å": 1.3, "r²SCAN": 42.69, "LDA": 40.73, "PBE0": 43.08, "ωB97M-V": 43.34, "Hartree–Fock": 45.95, "MP2": 42.24, "CCSD(T)": 42.92, "ZBL": 62.57, "Kr–C": 50.65, "Molière": 65.85}, {"distance_Å": 1.4, "r²SCAN": 27.36, "LDA": 25.56, "PBE0": 27.72, "ωB97M-V": 27.93, "Hartree–Fock": 30.55, "MP2": 26.95, "CCSD(T)": 27.59, "ZBL": 43.85, "Kr–C": 33.92, "Molière": 43.14}, {"distance_Å": 1.5, "r²SCAN": 17.38, "LDA": 15.71, "PBE0": 17.7, "ωB97M-V": 17.89, "Hartree–Fock": 20.52, "MP2": 17.02, "CCSD(T)": 17.6, "ZBL": 31.19, "Kr–C": 22.86, "Molière": 28.41}, {"distance_Å": 1.6, "r²SCAN": 10.78, "LDA": 9.217, "PBE0": 11.07, "ωB97M-V": 11.24, "Hartree–Fock": 13.85, "MP2": 10.47, "CCSD(T)": 10.99, "ZBL": 22.48, "Kr–C": 15.49, "Molière": 18.79}, {"distance_Å": 1.8, "r²SCAN": 3.494, "LDA": 2.116, "PBE0": 3.706, "ωB97M-V": 3.879, "Hartree–Fock": 6.34, "MP2": 3.247, "CCSD(T)": 3.657, "ZBL": 12.1, "Kr–C": 7.202, "Molière": 8.317}, {"distance_Å": 2.0, "r²SCAN": 0.426, "LDA": -0.81, "PBE0": 0.577, "ωB97M-V": 0.751, "Hartree–Fock": 2.406, "MP2": 0.225, "CCSD(T)": 0.526, "ZBL": 6.774, "Kr–C": 3.394, "Molière": 3.726}, {"distance_Å": 2.2, "r²SCAN": -1.134, "LDA": -1.925, "PBE0": -0.988, "ωB97M-V": -0.848, "Hartree–Fock": 0.623, "MP2": -0.845, "CCSD(T)": -0.781, "ZBL": 3.912, "Kr–C": 1.616, "Molière": 1.687}, {"distance_Å": 2.4, "r²SCAN": -1.678, "LDA": -2.397, "PBE0": -1.56, "ωB97M-V": -1.415, "Hartree–Fock": -0.072, "MP2": -1.343, "CCSD(T)": -1.348, "ZBL": 2.313, "Kr–C": 0.776, "Molière": 0.77}], "closest_approach": {"about": "The turning point of a head-on collision with that energy in the centre-of-mass frame, by interpolating each method's energies.", "values": [{"energy_eV": 1, "distance_Å": {"r²SCAN": 1.95, "LDA": 1.857, "PBE0": 1.963, "ωB97M-V": 1.978, "Hartree–Fock": 2.143, "MP2": 1.926, "CCSD(T)": 1.955, "ZBL": 2.734, "Kr–C": 2.331, "Molière": 2.333}, "formulas'_errors_in_%_of_r²SCAN's_distance": {"ZBL": 40.2, "Kr–C": 19.5, "Molière": 19.6}, "of_the_methods_but_Hartree–Fock": {"spread_in_%_of_r²SCAN's_distance": 6.2, "against_ZBL": "all stop the atoms closer together"}}, {"energy_eV": 3, "distance_Å": {"r²SCAN": 1.823, "LDA": 1.763, "PBE0": 1.833, "ωB97M-V": 1.842, "Hartree–Fock": 1.959, "MP2": 1.811, "CCSD(T)": 1.83, "ZBL": 2.3, "Kr–C": 2.033, "Molière": 2.054}, "formulas'_errors_in_%_of_r²SCAN's_distance": {"ZBL": 26.1, "Kr–C": 11.5, "Molière": 12.7}, "of_the_methods_but_Hartree–Fock": {"spread_in_%_of_r²SCAN's_distance": 4.4, "against_ZBL": "all stop the atoms closer together"}}, {"energy_eV": 10, "distance_Å": {"r²SCAN": 1.615, "LDA": 1.585, "PBE0": 1.621, "ωB97M-V": 1.624, "Hartree–Fock": 1.685, "MP2": 1.609, "CCSD(T)": 1.619, "ZBL": 1.864, "Kr–C": 1.714, "Molière": 1.754}, "formulas'_errors_in_%_of_r²SCAN's_distance": {"ZBL": 15.4, "Kr–C": 6.1, "Molière": 8.6}, "of_the_methods_but_Hartree–Fock": {"spread_in_%_of_r²SCAN's_distance": 2.4, "against_ZBL": "all stop the atoms closer together"}}, {"energy_eV": 30, "distance_Å": {"r²SCAN": 1.379, "LDA": 1.366, "PBE0": 1.382, "ωB97M-V": 1.384, "Hartree–Fock": 1.405, "MP2": 1.376, "CCSD(T)": 1.381, "ZBL": 1.512, "Kr–C": 1.431, "Molière": 1.487}, "formulas'_errors_in_%_of_r²SCAN's_distance": {"ZBL": 9.6, "Kr–C": 3.7, "Molière": 7.8}, "of_the_methods_but_Hartree–Fock": {"spread_in_%_of_r²SCAN's_distance": 1.3, "against_ZBL": "all stop the atoms closer together"}}, {"energy_eV": 100, "distance_Å": {"r²SCAN": 1.112, "LDA": 1.107, "PBE0": 1.113, "ωB97M-V": 1.114, "Hartree–Fock": 1.12, "MP2": 1.111, "CCSD(T)": 1.113, "ZBL": 1.175, "Kr–C": 1.135, "Molière": 1.203}, "formulas'_errors_in_%_of_r²SCAN's_distance": {"ZBL": 5.6, "Kr–C": 2.0, "Molière": 8.1}, "of_the_methods_but_Hartree–Fock": {"spread_in_%_of_r²SCAN's_distance": 0.6, "against_ZBL": "all stop the atoms closer together"}}, {"energy_eV": 300, "distance_Å": {"r²SCAN": 0.886, "LDA": 0.883, "PBE0": 0.886, "ωB97M-V": 0.887, "Hartree–Fock": 0.89, "MP2": 0.886, "CCSD(T)": 0.887, "ZBL": 0.907, "Kr–C": 0.884, "Molière": 0.954}, "formulas'_errors_in_%_of_r²SCAN's_distance": {"ZBL": 2.4, "Kr–C": -0.2, "Molière": 7.7}, "of_the_methods_but_Hartree–Fock": {"spread_in_%_of_r²SCAN's_distance": 0.4, "against_ZBL": "all stop the atoms closer together"}}, {"energy_eV": 1000, "distance_Å": {"r²SCAN": 0.644, "LDA": 0.642, "PBE0": 0.644, "ωB97M-V": 0.644, "Hartree–Fock": 0.645, "ZBL": 0.655, "Kr–C": 0.641, "Molière": 0.698}, "formulas'_errors_in_%_of_r²SCAN's_distance": {"ZBL": 1.8, "Kr–C": -0.4, "Molière": 8.5}, "of_the_methods_but_Hartree–Fock": {"spread_in_%_of_r²SCAN's_distance": 0.2, "against_ZBL": "all stop the atoms closer together"}}, {"energy_eV": 3000, "distance_Å": {"r²SCAN": 0.4608, "LDA": 0.4603, "PBE0": 0.4607, "ωB97M-V": 0.4609, "Hartree–Fock": 0.4612, "ZBL": 0.4636, "Kr–C": 0.4557, "Molière": 0.4883}, "formulas'_errors_in_%_of_r²SCAN's_distance": {"ZBL": 0.6, "Kr–C": -1.1, "Molière": 6.0}, "of_the_methods_but_Hartree–Fock": {"spread_in_%_of_r²SCAN's_distance": 0.1, "against_ZBL": "all stop the atoms closer together"}}]}, "momentum_transfer_cross_section": {"about": "The classical scattering integral of 1 − cos θ over the impact area, at that energy in the centre-of-mass frame, by our own quadrature. A calculated curve counts only where it's positive, so the pair's attraction is left out. The nuclear stopping is the energy that the moving atom loses to one at rest, integrated over the impact area, and so is that area times half its loss in a head-on collision. It's for the elements' mean masses, and leaves out electronic stopping.", "values": [{"energy_eV": 100, "area_Å²": {"r²SCAN": 4.46, "LDA": 4.41, "PBE0": 4.47, "ωB97M-V": 4.47, "Hartree–Fock": 4.53, "MP2": 4.45, "CCSD(T)": 4.46, "ZBL": 5.04, "Kr–C": 4.67, "Molière": 5.16}, "formulas'_errors_in_%_of_r²SCAN's_area": {"ZBL": 13.1, "Kr–C": 4.7, "Molière": 15.9}, "nuclear_stopping": {"Ga on Sb": {"energy_in_the_laboratory_eV": 157, "eV_Å²": {"r²SCAN": 325.0, "ZBL": 367.0}}, "Sb on Ga": {"energy_in_the_laboratory_eV": 275, "eV_Å²": {"r²SCAN": 567.0, "ZBL": 641.0}}}}, {"energy_eV": 300, "area_Å²": {"r²SCAN": 2.88, "LDA": 2.87, "PBE0": 2.89, "ωB97M-V": 2.89, "Hartree–Fock": 2.9, "MP2": 2.88, "CCSD(T)": 2.89, "ZBL": 3.08, "Kr–C": 2.92, "Molière": 3.35}, "formulas'_errors_in_%_of_r²SCAN's_area": {"ZBL": 6.8, "Kr–C": 1.2, "Molière": 16.2}, "nuclear_stopping": {"Ga on Sb": {"energy_in_the_laboratory_eV": 472, "eV_Å²": {"r²SCAN": 630.0, "ZBL": 673.0}}, "Sb on Ga": {"energy_in_the_laboratory_eV": 824, "eV_Å²": {"r²SCAN": 1100.0, "ZBL": 1170.0}}}}, {"energy_eV": 1000, "area_Å²": {"r²SCAN": 1.62, "LDA": 1.61, "PBE0": 1.62, "ωB97M-V": 1.62, "Hartree–Fock": 1.63, "ZBL": 1.67, "Kr–C": 1.59, "Molière": 1.89}, "formulas'_errors_in_%_of_r²SCAN's_area": {"ZBL": 2.8, "Kr–C": -1.6, "Molière": 16.5}, "nuclear_stopping": {"Ga on Sb": {"energy_in_the_laboratory_eV": 1573, "eV_Å²": {"r²SCAN": 1180.0, "ZBL": 1210.0}}, "Sb on Ga": {"energy_in_the_laboratory_eV": 2746, "eV_Å²": {"r²SCAN": 2060.0, "ZBL": 2120.0}}}}, {"energy_eV": 3000, "area_Å²": {"r²SCAN": 0.849, "LDA": 0.846, "PBE0": 0.848, "ωB97M-V": 0.849, "Hartree–Fock": 0.85, "ZBL": 0.87, "Kr–C": 0.839, "Molière": 0.985}, "formulas'_errors_in_%_of_r²SCAN's_area": {"ZBL": 2.6, "Kr–C": -1.2, "Molière": 16.0}, "nuclear_stopping": {"Ga on Sb": {"energy_in_the_laboratory_eV": 4718, "eV_Å²": {"r²SCAN": 1850.0, "ZBL": 1900.0}}, "Sb on Ga": {"energy_in_the_laboratory_eV": 8239, "eV_Å²": {"r²SCAN": 3240.0, "ZBL": 3320.0}}}}]}, "electronic_states": {"about": "In r²SCAN. The screening is the energy as a share of the bare nuclei's repulsion. The spin is the excess of electrons with one spin over those with the other, or 2S. Where S² is well over S(S + 1), the determinant mixes several spin states, and its spin needn't be the true ground state's. Other methods' spins are given where their lowest configuration's differs. A dipole is positive if the second atom's end is. The next configuration's energy is over the lowest's, and is given only where one that was run lies within 1 eV. It has to differ in its numbers of σ, π, δ or φ electrons, or of doubly filled orbitals.", "values": [{"distance_Å": 0.3, "screening": 0.127, "electrons": "30 σ, 36 π, 12 δ, 4 φ", "spin": 0, "S²": 0.0, "highest_filled_level_eV": -4.88, "dipole_D": -0.63, "starts_tried": 12}, {"distance_Å": 0.35, "screening": 0.0993, "electrons": "31 σ, 36 π, 12 δ, 3 φ", "spin": 2, "S²": 2.0, "highest_filled_level_eV": -3.16, "dipole_D": -0.94, "starts_tried": 20}, {"distance_Å": 0.4, "screening": 0.08, "electrons": "32 σ, 36 π, 12 δ, 2 φ", "spin": 0, "S²": 1.0, "highest_filled_level_eV": -3.62, "dipole_D": -1.88, "spin_in_other_methods": {"LDA": 2, "PBE0": 2, "ωB97M-V": 2, "Hartree–Fock": 2}, "next_configuration_eV": 0.85, "starts_tried": 22}, {"distance_Å": 0.45, "screening": 0.0639, "electrons": "32 σ, 36 π, 14 δ", "spin": 2, "S²": 2.01, "highest_filled_level_eV": -1.56, "dipole_D": 0.62, "next_configuration_eV": 0.2, "starts_tried": 21}, {"distance_Å": 0.5, "screening": 0.0506, "electrons": "33 σ, 36 π, 13 δ", "spin": 2, "S²": 2.01, "highest_filled_level_eV": -2.51, "dipole_D": -1.42, "next_configuration_eV": 0.83, "starts_tried": 18}, {"distance_Å": 0.6, "screening": 0.0333, "electrons": "34 σ, 36 π, 12 δ", "spin": 0, "S²": 0.07, "highest_filled_level_eV": -2.32, "dipole_D": -2.7, "spin_in_other_methods": {"Hartree–Fock": 2}, "next_configuration_eV": 0.14, "starts_tried": 14}, {"distance_Å": 0.7, "screening": 0.0231, "electrons": "34 σ, 36 π, 12 δ", "spin": 2, "S²": 2.0, "highest_filled_level_eV": -2.19, "dipole_D": 1.48, "next_configuration_eV": 0.9, "starts_tried": 13}, {"distance_Å": 0.8, "screening": 0.0162, "electrons": "34 σ, 36 π, 12 δ", "spin": 0, "S²": 0.0, "highest_filled_level_eV": -3.74, "dipole_D": -0.92, "starts_tried": 7}, {"distance_Å": 0.9, "screening": 0.0111, "electrons": "34 σ, 36 π, 12 δ", "spin": 0, "S²": 0.0, "highest_filled_level_eV": -6.85, "dipole_D": -0.12, "starts_tried": 6}, {"distance_Å": 1.0, "screening": 0.00751, "electrons": "34 σ, 36 π, 12 δ", "spin": 0, "S²": 0.0, "highest_filled_level_eV": -7.4, "dipole_D": 0.11, "starts_tried": 5}, {"distance_Å": 1.1, "screening": 0.00512, "electrons": "34 σ, 36 π, 12 δ", "spin": 0, "S²": 0.0, "highest_filled_level_eV": -7.38, "dipole_D": 0.02, "starts_tried": 5}, {"distance_Å": 1.2, "screening": 0.00352, "electrons": "34 σ, 36 π, 12 δ", "spin": 0, "S²": 0.0, "highest_filled_level_eV": -7.04, "dipole_D": -0.18, "starts_tried": 5}, {"distance_Å": 1.3, "screening": 0.00244, "electrons": "34 σ, 36 π, 12 δ", "spin": 0, "S²": 0.0, "highest_filled_level_eV": -6.76, "dipole_D": -0.4, "starts_tried": 5}, {"distance_Å": 1.4, "screening": 0.00168, "electrons": "34 σ, 36 π, 12 δ", "spin": 0, "S²": 0.0, "highest_filled_level_eV": -6.52, "dipole_D": -0.62, "starts_tried": 7}, {"distance_Å": 1.5, "screening": 0.00115, "electrons": "34 σ, 36 π, 12 δ", "spin": 0, "S²": 0.0, "highest_filled_level_eV": -6.3, "dipole_D": -0.83, "starts_tried": 7}, {"distance_Å": 1.6, "screening": 0.000758, "electrons": "34 σ, 36 π, 12 δ", "spin": 0, "S²": 0.0, "highest_filled_level_eV": -6.11, "dipole_D": -1.03, "starts_tried": 7}, {"distance_Å": 1.8, "screening": 0.000276, "electrons": "34 σ, 36 π, 12 δ", "spin": 0, "S²": 0.0, "highest_filled_level_eV": -5.75, "dipole_D": -1.38, "next_configuration_eV": 0.81, "starts_tried": 7}, {"distance_Å": 2.0, "screening": 3.75e-05, "electrons": "34 σ, 36 π, 12 δ", "spin": 0, "S²": 0.0, "highest_filled_level_eV": -5.45, "dipole_D": -1.67, "spin_in_other_methods": {"Hartree–Fock": 2}, "next_configuration_eV": 0.06, "starts_tried": 13}, {"distance_Å": 2.2, "screening": -0.00011, "electrons": "35 σ, 35 π, 12 δ", "spin": 2, "S²": 2.01, "highest_filled_level_eV": -5.15, "dipole_D": -0.79, "next_configuration_eV": 0.5, "starts_tried": 17}, {"distance_Å": 2.4, "screening": -0.000177, "electrons": "35 σ, 35 π, 12 δ", "spin": 2, "S²": 2.02, "highest_filled_level_eV": -4.86, "dipole_D": -1.22, "next_configuration_eV": 0.34, "starts_tried": 16}]}, "convergence_with_the_basis": [{"distance_Å": 0.45, "r²SCAN_eV": {"double_zeta": 3270.2, "triple_zeta": 3231.3, "quadruple_zeta": 3222.7}, "triple_over_quadruple_in_%": 0.3}, {"distance_Å": 0.9, "r²SCAN_eV": {"double_zeta": 283.4, "triple_zeta": 280.0, "quadruple_zeta": 279.4}, "triple_over_quadruple_in_%": 0.2}, {"distance_Å": 1.4, "r²SCAN_eV": {"double_zeta": 27.61, "triple_zeta": 27.36, "quadruple_zeta": 27.18}, "triple_over_quadruple_in_%": 0.7}, {"distance_Å": 1.8, "r²SCAN_eV": {"double_zeta": 3.566, "triple_zeta": 3.494, "quadruple_zeta": 3.445}, "triple_over_quadruple_in_%": 1.4}], "against_VASP": {"about": "How close VASP's PAW files can come. These are other runs than those above: r²SCAN without spin and with Fermi smearing of 0.3 eV, for the pair and its atoms, so that both codes treat spin and occupations alike. The values are free energies. VASP had its PBE-made files, a cubic box of 11 Å and the stated cutoff. Its error is against PySCF with all electrons, and includes those of its frozen cores, its overlapping spheres, its cutoff and its box, and that of PySCF's basis. The box's reached 3.5% in tests with Cs, at 3 eV. VASP's error is given as a percentage only where the all-electron repulsion is over 3 eV. A null is a run that didn't converge or finish, as VASP's may not where its spheres overlap far.", "values": [{"distance_Å": 1.0, "all_electrons_eV": 170.4, "VASP_eV": {"Ga and Sb at 400 eV": 77.21, "Ga_d and Sb at 400 eV": 45.17, "Ga_sv_GW and Sb_sv_GW at 900 eV": 165.7}, "error_in_%": {"Ga and Sb at 400 eV": -54.7, "Ga_d and Sb at 400 eV": -73.5, "Ga_sv_GW and Sb_sv_GW at 900 eV": -2.8}}, {"distance_Å": 1.1, "all_electrons_eV": 105.4, "VASP_eV": {"Ga and Sb at 400 eV": 58.51, "Ga_d and Sb at 400 eV": 34.81, "Ga_sv_GW and Sb_sv_GW at 900 eV": 100.7}, "error_in_%": {"Ga and Sb at 400 eV": -44.5, "Ga_d and Sb at 400 eV": -67.0, "Ga_sv_GW and Sb_sv_GW at 900 eV": -4.5}}, {"distance_Å": 1.2, "all_electrons_eV": 66.33, "VASP_eV": {"Ga and Sb at 400 eV": 43.47, "Ga_d and Sb at 400 eV": 28.56, "Ga_sv_GW and Sb_sv_GW at 900 eV": 64.49}, "error_in_%": {"Ga and Sb at 400 eV": -34.5, "Ga_d and Sb at 400 eV": -57.0, "Ga_sv_GW and Sb_sv_GW at 900 eV": -2.8}}, {"distance_Å": 1.3, "all_electrons_eV": 42.2, "VASP_eV": {"Ga and Sb at 400 eV": 31.42, "Ga_d and Sb at 400 eV": 23.46, "Ga_sv_GW and Sb_sv_GW at 900 eV": 41.9}, "error_in_%": {"Ga and Sb at 400 eV": -25.5, "Ga_d and Sb at 400 eV": -44.4, "Ga_sv_GW and Sb_sv_GW at 900 eV": -0.7}}, {"distance_Å": 1.4, "all_electrons_eV": 26.86, "VASP_eV": {"Ga and Sb at 400 eV": 21.9, "Ga_d and Sb at 400 eV": 18.44, "Ga_sv_GW and Sb_sv_GW at 900 eV": 26.89}, "error_in_%": {"Ga and Sb at 400 eV": -18.5, "Ga_d and Sb at 400 eV": -31.4, "Ga_sv_GW and Sb_sv_GW at 900 eV": 0.1}}, {"distance_Å": 1.5, "all_electrons_eV": 16.87, "VASP_eV": {"Ga and Sb at 400 eV": 14.58, "Ga_d and Sb at 400 eV": 13.53, "Ga_sv_GW and Sb_sv_GW at 900 eV": 16.88}, "error_in_%": {"Ga and Sb at 400 eV": -13.6, "Ga_d and Sb at 400 eV": -19.8, "Ga_sv_GW and Sb_sv_GW at 900 eV": 0.0}}, {"distance_Å": 1.6, "all_electrons_eV": 10.26, "VASP_eV": {"Ga and Sb at 400 eV": 9.132, "Ga_d and Sb at 400 eV": 9.123, "Ga_sv_GW and Sb_sv_GW at 900 eV": 10.24}, "error_in_%": {"Ga and Sb at 400 eV": -11.0, "Ga_d and Sb at 400 eV": -11.0, "Ga_sv_GW and Sb_sv_GW at 900 eV": -0.2}}, {"distance_Å": 1.8, "all_electrons_eV": 2.851, "VASP_eV": {"Ga and Sb at 400 eV": 2.525, "Ga_d and Sb at 400 eV": 2.764, "Ga_sv_GW and Sb_sv_GW at 900 eV": 2.822}}, {"distance_Å": 2.0, "all_electrons_eV": -0.475, "VASP_eV": {"Ga and Sb at 400 eV": -0.563, "Ga_d and Sb at 400 eV": -0.491, "Ga_sv_GW and Sb_sv_GW at 900 eV": -0.494}}, {"distance_Å": 2.2, "all_electrons_eV": -1.898, "VASP_eV": {"Ga and Sb at 400 eV": -1.914, "Ga_d and Sb at 400 eV": -1.899, "Ga_sv_GW and Sb_sv_GW at 900 eV": -1.908}}]}, "run_times": ["a free atom's levels in PySCF, in r²SCAN and then Hartree–Fock, to choose its frozen core, 2 runs (1 atoms): 3 to 17 s each on 16 vCPUs (AMD EPYC).", "all-electron runs of a free atom in PySCF: a search of its configurations in r²SCAN, and then LDA, PBE0, ωB97M-V, Hartree–Fock, MP2 and CCSD(T), 2 runs (1 atoms): 23 to 137 s each on 16 vCPUs (AMD EPYC).", "all-electron runs of the pair at each distance in PySCF: a search of its configurations in r²SCAN, and then LDA, PBE0, ωB97M-V, Hartree–Fock, MP2 and CCSD(T) (2 atoms): 2,477 s on 32 vCPUs (Intel Xeon).", "a search of the pair's configurations, in all-electron Hartree–Fock in PySCF (2 atoms): 890 s on 16 vCPUs (AMD EPYC).", "all-electron r²SCAN single points without spin in PySCF, of the pair and its atoms (2 atoms): 127 s on 16 vCPUs (AMD EPYC)."]}